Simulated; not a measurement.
{"formula": "GaSb", "space_group": "F-43m", "property": "the optical frequencies, with the atoms that move in each", "method": {"name": "lattice dynamics at Γ, starting from the crystal as relaxed in BEEF-vdW", "program": "VASP 6.6.1", "run_in": "BEEF-vdW", "as_run": ["VASP calculated the vibrations at Γ from displacements in BEEF-vdW, for the relaxed crystal."], "in_general": "The harmonic frequencies at the zone centre of the primitive cell are calculated in the ground state's own method and magnetic order, for a metal or an insulator. They leave out the longitudinal shift, anharmonicity and the rest of the zone, so they can't show that a crystal is stable. Against 15 or more crystals' measurements, r²SCAN's and HSE06's highest frequency was typically 2 or 3% off, more if soft. Our DFT code gives the force constants, or VASP the forces on displaced atoms, from which our own scripts take them. The scripts impose the crystal's symmetry and the acoustic sum rule, and find the modes."}, "notes": ["VASP calculated the vibrations at Γ from displacements in BEEF-vdW, for the relaxed crystal."], "values": {"lowest_optical_vibration_at_Γ_in_cm⁻¹": 205, "highest_vibration_at_Γ_without_the_longitudinal_shift_in_cm⁻¹": 205}, "structure": {"cell": {"a": 6.272}, "sites": [["Ga", "4a", 0, 0, 0], ["Sb", "4c", 0.25, 0.25, 0.25]], "relaxed_in": "BEEF-vdW", "starting_structure": "a calculated one from the Materials Project"}, "notes_on_the_results": {"notes": ["Optical vibrations at Γ in cm⁻¹: 205 (×3). Its kinetic energy is 64% Ga and 36% Sb.", "Each element's frequency in cm⁻¹, if one of its atoms moved in every primitive cell, all in step, with the other atoms held, as a root mean square over sites and directions: Ga 163 and Sb 124. The root mean square of all the frequencies at Γ, with the three acoustic ones as zero, is 145 cm⁻¹."]}, "run_times": {"this_calculation": ["VASP, BEEF-vdW forces in one displaced cell for Γ phonons, 4 runs (2 atoms, 15×15×15 k-mesh): 1.9 to 4.3 min each on 16 vCPUs (AMD EPYC), summing to 11 min."]}}